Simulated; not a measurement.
{"film": "amorphous In₂O₃ (in cells of 150 atoms)", "defect": "one added H", "series": "Added H atoms in amorphous In₂O₃ (in cells of 150 atoms), from site to site", "method": "Plane-wave PAW DFT in our DFT code, at the one k-point (¼, ¼, ¼) and at the film's own fixed lattice. r²SCAN found the structures, with the middle of a smooth cutoff at 330 eV in the searches and then at 540 eV. HSE06, DD-PBE0 and HISS are single points at those structures, at 510 eV. DD-PBE0 has 1/ε∞ = 0.238 of exact exchange, by the film's calculated ε∞, and HISS is a double range-separated hybrid. An even number of electrons was relaxed without spin, and then tested for a lower magnetic state in r²SCAN, but in the hybrids only at saddles with a narrow gap. \"HSE06, relaxed\" is no single point, but has each structure converged again in HSE06. At each charge DFT relaxed starting structures about the site, and for a full shell that stayed there a learned potential proposed more. The lowest form at the site was taken, which needn't be the lowest in the cell. Where hops were searched, it then settled, step by step, into any lower minimum that it reaches with its electrons kept, either over less than 0.2 eV or, if that minimum is no hop away, by a way no higher than its lowest hop. Values are for the settled form unless they say otherwise. H was searched throughout one sphere, of radius 3.5 Å about an O, so its forms lie at different places. At +1 it's a hydroxyl. At −1 it was searched as H⁻ on metal, and separately as a hydroxyl beside two electrons that metals trap within 4.2 Å of the H, and a level takes the lower of those in each method unless it says otherwise. That second search mostly began by drawing two metals together as the O between them made way, or by making room for a lone pair on any Sn, Sb or Ge. It had no learned potential, hops or settling, so how fast its form arises is unknown, and charge 0 wasn't started from it. A formation energy has the Fermi level at the conduction edge, counts O from ½O₂ and H from ½H₂ at rest, and has Kumagai and Oba's correction for a charge's images. A level (q/q′) is the Fermi level at which those charges tie. Levels are counted from the same method's conduction edge in the perfect cell, with its atoms at rest, so a negative one is in the gap and a positive one in the band. That edge is at Γ, from a 2×2×2 mesh. Electrons that spread over more than a quarter of the atoms are the band's, and give no value. Atoms' shares and charges, lengths and harmonic wavenumbers are r²SCAN's. A free energy adds the ideal gas and three modes for each atom that comes or goes, and no other change in the film's vibrations or edges. To see whether the glass itself had relaxed, each full shell's form was undone, with any missing O put back in the best of up to 25 holes. A form one hop away wasn't, and may include such a gain. It's the end of one of the lowest few hops, and others may end lower. A metal counts as bonded to O and to H within 2.65 and 2.45 Å for In. A bond to O is broken or made if it passes that by 0.15 Å on both sides. Coordinates are in Å from the O, the vacant site, the H or the middle of two H.", "film's_making": "The film is modelled by 6 cubic and periodic cells of 150 atoms, with no surface and no hydrogen of their own. They're fully oxidised (In at +3), so no cation dopes them, and they have no carriers. A learned potential cooled each from a melt, at 30 K/ps from 1,900 to 700 K, at no pressure. 6 more of this film's cells were dropped for beginning to crystallise. r²SCAN relaxed the cells to zero pressure, though a cube keeps a shear stress, mostly of 1 to 2 GPa, and aged them: it put a vacancy (neutral, and +2) or a proton at each O, or a hydride beside each metal atom, relaxed, undid that and relaxed again, and kept forms that were over 0.04 eV lower with no O–O or metal–metal bond. A wider search can still find lower ones. A sputtered or ALD film isn't made so, and its structure may differ.", "known_errors": "A random sample of defects was repeated, across some tens of amorphous oxides of In or Sn with various other cations. At the same structures, 34 r²SCAN levels differed in VASP by 0.03 eV, and 70 formation energies by 0.05 (root mean squares; 2 and 4% of the gap). From each method's conduction edge, 136 levels lay on average 0.53 eV higher in r²SCAN than in the RPA with G₀W₀'s edge, and 0.38 higher in HSE06 (20 and 14% of G₀W₀'s gap). DD-PBE0's and HISS's differed from the RPA's by 2 and 4% of it (root mean squares), though their gaps are 19 and 23% wider. None of those was a one-electron level, or that of a hydroxyl's own search. At 16 sites in ten oxides with other cations than In, Ga and Zn, about 50% more starts were added to r²SCAN's search for a hydroxyl at −1. Fourteen kept their energy within 0.05 eV. One came out 0.09 eV higher, and one 0.74 lower, which lowers its level by about a third of r²SCAN's gap. The following tests are of the same methods in amorphous In–Ga–Zn oxides. At 34 sites r²SCAN's search was repeated with twice the effort and another seed. Of their 60 forms, 49 kept their energy within 0.05 eV. Seven came out lower, by up to 0.4 eV (about 30% of r²SCAN's gap), and four higher, by up to 0.75. Forms in five compositions were relaxed again in cells eight times as large, in r²SCAN at the lower cutoff and with no new search. Some bare vacancies then gave their electrons to the band, and fell by 0.4 to 1.5 eV (30% of r²SCAN's gap or more), so the small cell can hold forms that a film wouldn't. They were all three neutral ones whose filled level lay within 0.3 eV of the conduction edge, three of 13 from there to 0.7, and seven of nine at +1 within 0.6, but none of 13 deeper forms. With electrons kept at the defect, 39 levels moved by 0.05 eV (root mean square; 4% of that gap), and 81 formation energies by 0.06, but 20 others, in which more than five atoms move over 0.5 Å, by 0.18 (15%). Those tests were made before the hydroxyl was searched at −1. With about twice the starts its energy stayed within 0.05 eV at 17 of 24 sites, fell at six, by up to 0.3 eV (about 25% of r²SCAN's gap), and rose at one, by 0.4. A site then also starts from the whole cell's other minima, which lowered about one in eight, by a median of 0.3 eV and up to 1.2. Others may be missed by as much. In cells eight times as large, 20 forms with two electrons trapped beside one H were relaxed again too. Five of the nine whose filled level lay over r²SCAN's conduction edge or within 0.3 eV of it gave them to the band, but none of 11 deeper ones. With their electrons kept, their levels moved by 0.05 eV (root mean square; 3% of r²SCAN's gap). With the hydroxyl, 13 r²SCAN levels differed in VASP by 0.02 eV (2% of the gap), and 11 lay on average 0.57 eV over the RPA's, HSE06's 0.36 over, DD-PBE0's 0.04 under and HISS's 0.06 over (19, 12, 1 and 2% of G₀W₀'s gap). The correction for images puts its whole charge at the H, which by a model of two point charges lowers its level by about 0.02 eV.", "lab_check": "Nothing that this method gives for defects in this film has been checked against measurements. Against six measured amorphous oxides with Sn or Mg, HSE06's gaps were on average 31% too narrow, and HISS's and DD-PBE0's 12 and 15% off (root mean squares). What follows is of the same method in oxides of In, Ga and Zn alone. We found no measured thermodynamic level or formation energy of this defect in an amorphous film, so those and their trends with composition are unchecked. r²SCAN and HSE06 make H a shallow donor in crystalline ZnO, In₂O₃ and β-Ga₂O₃, as H or muonium is observed to be, while DD-PBE0 and HISS put its (+1/−1) level 0.3 eV under β-Ga₂O₃'s conduction edge. In dense amorphous InGaZnO₄ each method makes the lowest H⁺ stabler than the lowest H⁻ up to the conduction edge, in all eight cells, and in HSE06 no neutral atom was stable at any of 58 sites, as measured carriers and muons imply. A hydroxyl beside two trapped electrons, which was searched after that check, is stabler than the cell's lowest H⁺ at the edge in one of them in DD-PBE0 and HISS, and in none in r²SCAN or HSE06. With no bar set, H⁻'s filled level there (at the 50 or so sites where it stood out from the valence band) was on average 27% shallower in HSE06 than a measured state that grows with H but may be OH's, and 3 to 6% deeper in HISS and DD-PBE0. Five of hydrogen's harmonic wavenumbers in crystalline ZnO and In₂O₃ were 5.3% from measured ones in r²SCAN (root mean square, with the stretches' anharmonicity taken out), which just misses our bar of 5%. HSE06's gap of amorphous InGaZnO₄ is 21% under measured ones, and DD-PBE0's and HISS's are 8 to 9% over.", "cell": {"atoms": "In60 O90", "side_Å": 12.58, "film's_density_g/cm³": 7.01}, "site": "cell 4, site 119, an O that was chosen at random, apart from its cell's others", "cell's_gap_eV": {"r²SCAN": 1.0, "HSE06": 1.93, "DD-PBE0": 2.51, "HISS": 2.87, "HSE06, relaxed": 1.99}, "calculated_static_permittivity_in_the_correction": 16.6, "charges": [{"charge": "+1", "starting_structures": "57, of which 8 went to another place or bonding", "hydrogen_is": "a hydroxyl", "hydrogen": [{"nearest_O_Å": 0.998, "next_O_Å": 1.73, "between_those_O_Å": 2.72, "nearest_O's_metals": "In at 2.11 Å (5 O), In at 2.26 Å (6 O), In at 2.36 Å (6 O)", "Bader_charge_e": 0.62}], "from_the_chosen_site_Å": 1.85, "film's_change": {"furthest_move": "O by 0.23 Å"}, "atoms_within_3.5_Å_xyz": "H 0.00 0.00 0.00; O 0.02 0.95 0.29; O -0.21 -1.55 -0.75; O 2.32 -0.56 0.73; In 0.01 2.08 -1.49; O 0.05 -0.38 2.68; In 1.57 1.05 1.94; O -1.86 0.98 -1.80; In -1.61 1.24 1.97; In -1.78 -2.21 0.45; In 2.60 0.08 -1.42; In -1.45 -1.10 -2.48; O 1.07 -0.17 -2.93; O -2.67 -0.72 1.61; In 1.54 -2.18 1.97", "H's_wavenumbers_cm⁻¹": [3082, 1158, 1003], "formation_energy_eV": {"r²SCAN": -1.67, "HSE06": -1.56, "DD-PBE0": -1.31, "HISS": -1.22, "HSE06, relaxed": -1.54}, "of_which_the_images'_correction_in_r²SCAN_eV": 0.1, "to_add_for_a_free_energy_eV": {"for its H, against 0.05 bar of H₂": {"250 °C": 0.57}}}, {"charge": "0", "searched_without": "any start from the hydroxyl beside trapped electrons, which with one electron may be a form too, and the lowest", "starting_structures": "2, of which 2 gave electrons to the conduction band", "no_form": "r²SCAN found none here, and the hybrids weren't tried."}, {"charge": "−1", "searched_as": "H⁻ on metal", "starting_structures": "45, of which 4 went to another place or bonding and 18 gave electrons to the conduction band", "hydrogen_is": "H on metal", "hydrogen": [{"nearest_O_Å": 2.402, "its_metals": "In at 1.82 Å (6 O), In at 1.90 Å (5 O)", "Bader_charge_e": -0.4}], "from_the_chosen_site_Å": 2.33, "film's_change": {"furthest_move": "O by 1.35 Å", "move_over_0.5_Å": "8 O", "bonds_broken": "4 In–O", "bonds_made": "4 In–O"}, "atoms_within_3.5_Å_xyz": "H 0.00 0.00 0.00; In 1.82 -0.07 -0.02; In -0.83 1.68 0.33; O -1.18 -1.97 0.72; O -0.94 0.86 2.17; O 1.14 -0.22 -2.30; O 1.58 2.17 -0.15; O 1.81 -2.16 -0.41; O -2.79 0.59 -0.12; O -1.17 2.11 -1.69; O 1.50 -0.95 2.42; In -2.52 -1.45 -0.90; In -0.42 0.74 -3.10; In 0.17 -3.45 0.23", "H's_wavenumbers_cm⁻¹": [1575, 1089, 614], "highest_filled_Kohn–Sham_level_with_over_8%_on_H,_where_near_or_over_the_valence_edge_eV": {"r²SCAN": -0.74, "HSE06": -1.53, "DD-PBE0": -2.11, "HISS": -2.34, "HSE06, relaxed": -1.61}, "formation_energy_eV": {"r²SCAN": 2.05, "HSE06": 1.73, "DD-PBE0": 1.49, "HISS": 1.1, "HSE06, relaxed": 1.66}, "of_which_the_images'_correction_in_r²SCAN_eV": 0.04}, {"charge": "−1", "searched_as": "a hydroxyl beside two trapped electrons", "starting_structures": "85, of which 70 gave electrons to the conduction band, 4 trapped their charge elsewhere in the film and 2 went to another place or bonding", "hydrogen_is": "a hydroxyl", "hydrogen": [{"nearest_O_Å": 0.986, "next_O_Å": 1.89, "between_those_O_Å": 2.87, "nearest_O's_metals": "In at 2.21 Å (5 O), In at 2.29 Å (6 O), In at 2.30 Å (6 O)", "Bader_charge_e": 0.6}], "trapped_electrons": {"of_the_highest_filled_level": "In with 4 O has 17% (and gains 0.58 e), In with 5 O has 15% (and gains 0.43 e)", "closest_of_those_metals": "In–In at 2.89 Å, against 3.46 in the perfect film"}, "from_the_chosen_site_Å": 2.04, "film's_change": {"furthest_move": "O by 2.23 Å", "move_over_0.5_Å": "14 O and 4 In", "bonds_broken": "14 In–O", "bonds_made": "12 In–O"}, "atoms_within_3.5_Å_xyz": "H 0.00 0.00 0.00; O 0.03 0.92 0.34; O -0.28 -1.73 -0.70; O 2.32 -0.77 0.76; O 0.71 0.34 -2.44; In -0.01 2.15 -1.50; In 1.60 0.85 2.01; O 0.03 -0.58 2.69; In -1.55 1.08 2.00; O -1.94 0.99 -1.77; In -1.17 -0.90 -2.51; In 2.61 0.07 -1.44; In -1.89 -2.43 0.44; In 1.23 -2.31 1.79; O -2.71 -0.88 1.61", "H's_wavenumbers_cm⁻¹": [3332, 1072, 964], "trapped_electrons'_Kohn–Sham_level_eV": {"r²SCAN": 0.01, "HSE06": -0.44, "DD-PBE0": -1.0, "HISS": -0.91}, "formation_energy_eV": {"r²SCAN": 0.58, "HSE06": 0.19, "DD-PBE0": -0.04, "HISS": -0.31}, "of_which_the_images'_correction_in_r²SCAN_eV": -0.01, "relaxed_at_+1,_in_r²SCAN_at_the_lower_cutoff": {"over_the_form_given_at_+1_eV": 0.8, "film's_furthest_atom_from_its_first_place_Å": 1.82}}], "level_(+1/−1)_from_the_conduction_edge_eV": {"r²SCAN": 1.12, "HSE06": 0.88, "DD-PBE0": 0.64, "HISS": 0.45}, "that_level_with_each_form_at_−1_eV": {"searched as H⁻ on metal": {"r²SCAN": 1.86, "HSE06": 1.65, "DD-PBE0": 1.4, "HISS": 1.16, "HSE06, relaxed": 1.6}, "searched as a hydroxyl beside two trapped electrons": {"r²SCAN": 1.12, "HSE06": 0.88, "DD-PBE0": 0.64, "HISS": 0.45}}, "stable_charge_at_the_conduction_edge,_before_any_hop": {"r²SCAN": "+1", "HSE06": "+1", "DD-PBE0": "+1", "HISS": "+1"}, "those_methods_agree_on_it": true, "notes": ["In the first form at −1, the film doesn't go back once the defect is undone, but in r²SCAN stays 0.12 eV over where it began.", "In the second form at −1, in r²SCAN, the highest filled level lies over the conduction edge or within 0.3 eV of it, so in a larger cell the band may take its electrons.", "In the second form at −1, relaxing in HSE06 led to another structure, with a move of 0.6 Å, so that has no value.", "In the second form at −1, the film doesn't go back once the defect is undone, but in r²SCAN stays 0.99 eV over where it began."], "note_on_the_runs": "A run of rough relaxations has up to four, with the time of all and the steps of the longest.", "run_times": ["rough r²SCAN relaxations of a search, in our DFT code, 56 runs (150 to 151 atoms): 58 to 2,048 s each on 4 vCPUs (AMD EPYC, Intel Xeon).", "relaxations with a learned potential, and not DFT, 2 runs (151 atoms): 3 to 5 s each on one shared H100.", "r²SCAN relaxation and single point, in our DFT code, 6 runs (150 to 151 atoms): 141 to 489 s each on 8 vCPUs (AMD EPYC, Intel Xeon).", "single points in HSE06, DD-PBE0, HISS, with the search for lower states, in our DFT code, 3 runs (151 atoms): 564 to 1,356 s each on 16 vCPUs (AMD EPYC, Intel Xeon).", "HSE06 relaxation and single point, in our DFT code, 3 runs (151 atoms): 315 to 1,095 s each on 16 vCPUs (AMD EPYC, Intel Xeon).", "r²SCAN force constants by finite differences, in our DFT code, 3 runs (151 atoms): 151 to 295 s each on 8 vCPUs (AMD EPYC).", "the molecule H₂ in each method, in our DFT code (2 atoms): 105 s on 8 vCPUs (AMD EPYC).", "single points in HSE06, DD-PBE0, HISS, with the search for lower states, in our DFT code (150 atoms): 33 s on one H100.", "HSE06 relaxation and single point, in our DFT code (150 atoms): 20 s on one H100.", "single points in r²SCAN, HSE06, DD-PBE0, HISS, with the search for lower states, in our DFT code (150 atoms): 2,304 s on 32 vCPUs (AMD EPYC).", "single points in HSE06, with the search for lower states, in our DFT code (150 atoms): 655 s on 32 vCPUs (AMD EPYC)."]}